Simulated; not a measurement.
{"formula": "B4C", "space_group": "Cm", "property": "surface energy and band edges", "of": {"face": "(0 0 1)", "terminations": ["2 B, with 2 B at 0.09 Å, 2 B at 0.93 Å and B at 1.45 Å beneath it as cut", "2 B, with BC at 0.54 Å beneath it as cut"]}, "method": {"name": "r²SCAN on a slab, with HSE06 for the band edges that are marked so", "program": "dft", "known_error": "In our tests on ten faces, ionisation energies were on average 0.4 eV off in HSE06 and 0.8 in r²SCAN, and up to 1.1 and 1.7 too low (MgO), and seven faces' affinities 0.3 and 0.4 eV off on average, and up to 0.9 and 1.2; the surface energy is untested."}, "notes": ["The band edges given are the crystal's own.", "Broken B–B and B–C bonds may be left dangling, and a face that rebonds can have a far lower energy and other band edges.", "The surface stress is rough: in our test on one face of a metal, it went from 0.8 to 1.9 N/m with the mesh and the thickness.", "The cut breaks 32.7 B–B (1.75 to 1.80 Å) and 8.2 B–C (1.76 Å) bonds per nm², for the two new faces together.", "The slab's two sides differ, so its energy and stress are their means, and any pair of numbers is in the order of the terminations.", "The slab is bare and stoichiometric. A learned potential (PET-OMat) chose its cut and starting positions, from which r²SCAN relaxed it, with its middle held. A reconstruction may have been missed.", "The remaining notes are on the crystal's structure and ground state.", "The gap in r²SCAN is typically 20 to 30% too narrow, by our tests."], "caution": "Some of these results are doubtful; see the notes after them.", "values": {"mean_surface_energy_J_per_m2": 3.87, "ionisation_energy_eV": [6.41, 5.82], "electron_affinity_eV": [3.19, 2.6], "ionisation_energy_hse06_eV": [6.6, 6.26], "electron_affinity_hse06_eV": [2.8, 2.46], "work_function_eV": [5.73, 5.14], "mean_tensile_surface_stress_averaged_over_directions_N_per_m": 1.2, "outer_atoms_move_out_from_slab_middle_A": [{"B": -0.23}, {"B": -0.25}]}, "structure": {"cell": {"a": 8.753, "b": 5.594, "c": 5.045, "beta": 118.8}, "sites": [["B", "2a", 0, 0, 0], ["B", "2a", 0.1852, 0, 0.6568], ["B", "2a", 0.3834, 0, 0.6312], ["B", "2a", 0.6939, 0, 0.8083], ["B", "4b", 0.0249, 0.1625, 0.324], ["B", "4b", 0.1327, 0.2568, 0.1185], ["B", "4b", 0.2509, 0.2543, 0.5141], ["B", "4b", 0.3566, 0.161, 0.304], ["C", "2a", 0.1965, 0, 0.9944], ["C", "2a", 0.5729, 0, 0.9232], ["C", "2a", 0.8177, 0, 0.701]], "relaxed_in": "r²SCAN", "starting_structure": "a calculated one from the Alexandria database", "slab": {"atoms": 75, "thickness_A": 22.1, "surface_cell": {"a": 5.19, "b": 5.19, "gamma": 114.8}}}, "ground_state": {"method": "r²SCAN", "program": "dft", "energy_above_hull_meV_per_atom": 0, "magnetic_order": "none"}, "notes_on_the_results": {"notes": ["The slab has no gap, because its faces have states of their own or charge passes between them. Moments or a larger reconstruction could open a gap and lower the energy.", "HSE06 was run on a mesh that is coarse for a slab with no gap, so its band edges are less sure."]}, "run_times": {"this_property": ["The learned potential PET-OMat, first guess at the structure, which DFT may not use (15 atoms): 10 s on 4 vCPUs (Intel Xeon).", "The learned potential PET-OMat, screening and relaxations of candidate slabs, 5 runs (at most 128 atoms): from 3.1 min (1 face) to 14 min (12 faces) on 16 vCPUs (AMD EPYC), summing to 30 min.", "r²SCAN single point, 27 runs: from 3 s (30 atoms, 56 k-points) to 17 min (150 atoms, 60 k-points, cell with vacuum) on 16 vCPUs, summing to 59 min.", "r²SCAN single point, 6 runs: from 5 s (15 atoms, 96 k-points) to 25 s (45 atoms, 16 k-points, cell with vacuum) on 4 vCPUs (AMD EPYC), summing to 61 s.", "r²SCAN relaxation in a fixed cell, 3 runs (cell with vacuum): from 1.8 min (45 atoms, 49 k-points, 5 steps) to 2.5 min (75 atoms, 49 k-points, 4 steps) on 16 vCPUs (AMD EPYC), summing to 6.1 min.", "HSE06 single point with band energies (15 atoms, 60 k-points, bands at 4 k-points): 17 s on 16 vCPUs (AMD EPYC).", "r²SCAN single point with band energies, 2 runs (15 atoms, 60 k-points, bands at 1 k-point): 5 s each on 4 vCPUs (AMD EPYC).", "HSE06 single point (45 atoms, 16 k-points, cell with vacuum): 4.4 min on 16 vCPUs (AMD EPYC).", "Together these used 27 vCPU-hours.", "These runs were for 8 cuts of its faces together."]}}